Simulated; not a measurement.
{"formula": "Ti2VRh", "space_group": "P4/mmm", "property": "orbital make-up of the electronic states", "method": {"name": "r²SCAN, with Löwdin's projections of the states", "program": "our DFT code", "known_error": "In our tests on 61 crystals, our DFT code and VASP agreed within 0.05 eV on a centre and 1 point on a share nine times in ten, but another choice of orbitals often changes a share by 10 to 60% of itself, and typically moves a centre by 0.1 eV, or by 0.3 for an early metal's d and 0.7 for a metal's p."}, "notes": ["Our DFT code projects the states on free atoms' orbitals, made orthogonal by Löwdin's method, and our own script averages over energy, so counts and shares are approximate.", "A shell's centre is the mean energy of the middle 80% of its filled states, over all its element's atoms, and its marks are the means around their 10% and 90% points. Its count includes its share of the bonds, so a formally empty shell has one too.", "Energies are from the Fermi level, and states are counted down to −12 eV, or −17 for Ti 3d and V 3d. A shell may have gaps between its marks, so its centre is a mean and needn't be a level. Weight in a distant band can pull a mark far out, and the centre too.", "Densities of states are of both spins, and are converged to about 5%, except beside narrow peaks and in dips. Those at the Fermi level are averaged over about 0.1 eV, so beside a steep edge they take in its tail.", "The rest of the states lies in shells that aren't named, such as most elements' outer s, or in no orbital, as between the atoms. Most metals' empty p shells aren't projected on, so their neighbours' counts and shares take in part of that weight.", "The remaining notes are on the crystal's structure and ground state.", "r²SCAN can give a metal moments that are too large, or that the real one lacks, and can choose the wrong order."], "structure": {"cell": {"a": 3.076, "c": 6.338}, "sites": [["Ti", "2g", 0, 0, 0.2531], ["V", "1c", 0.5, 0.5, 0], ["Rh", "1d", 0.5, 0.5, 0.5]], "relaxed_in": "r²SCAN", "starting_structure": "a calculated one from the Alexandria database"}, "values": {"filled_shells": {"Ti 3d": {"electrons_per_atom": 2.9, "centre_eV": -1.89, "lower_mark_eV": -4.1, "upper_mark_eV": -0.3}, "V 3d": {"electrons_per_atom": 3.9, "centre_eV": -1.5, "lower_mark_eV": -2.9, "upper_mark_eV": -0.5}, "Rh 4d": {"electrons_per_atom": 8.3, "centre_eV": -3.43, "lower_mark_eV": -4.6, "upper_mark_eV": -1.8}}, "states_at_the_fermi_level_per_eV_per_atom": 0.78, "mean_states_per_eV_per_atom_in_ranges_from_the_fermi_level": {"−1.5 to 0 eV": 1.05, "−0.3 to 0 eV": 1.05, "0 to 0.3 eV": 0.69, "0 to 1.5 eV": 1.12}, "shares_at_the_fermi_level_percent": {"Ti 3d": 52, "V 3d": 25, "Rh 4d": 12, "the rest": 10}, "states_at_the_fermi_level_per_eV_per_atom_of_its_element": {"Ti 3d": 0.82, "V 3d": 0.8, "Rh 4d": 0.39}}, "ground_state": {"method": "r²SCAN", "program": "our DFT code", "energy_above_hull_meV_per_atom": 6, "magnetic_order": "antiferromagnetic"}, "notes_on_the_results": {"notes": ["Within 1.5 eV of the Fermi level the density of states, per eV and atom and averaged over about 0.1 eV, is highest (1.75) at the lower end of that range. Within 1.5 eV of the Fermi level it is lowest (0.42) at −0.45 eV."]}, "run_times": {"this_property": ["Our DFT code, r²SCAN single point with density of states (8 atoms, 384 k-points, 2,475-point k-mesh for the density of states, spin-polarised): 24 s on 16 vCPUs (AMD EPYC)."]}}